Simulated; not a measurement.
{"formula": "Tl3Sb2AsTe6", "space_group": "C2/m", "property": "effective masses", "method": {"name": "r²SCAN+rVV10 without spin–orbit coupling or phonons, as the bare bands' conductivity masses, averaged over each edge's carriers at 300 K", "program": "The DFT code and BoltzTraP2 26.3.1", "known_error": "In our tests on two lead chalcogenides, of whose gaps spin–orbit coupling takes much, masses without it were about four times the measured ones or more."}, "notes": ["A carrier's mass is the harmonic mean over directions.", "The distance to the next band is the least at one k-point, among the states within 0.1 eV of the edge.", "A density-of-states mass gives the effective density of states at 300 K, and can lie under the conductivity mass where a band isn't parabolic.", "The remaining notes are on the crystal's structure and ground state.", "The ground state's two gaps alone don't show whether spin–orbit coupling has inverted the bands.", "Without spin–orbit coupling, a narrow gap in r²SCAN+rVV10 of a compound of Sb, Te, Hg or Tl can be too wide as well as too narrow.", "With spin–orbit coupling a gap in r²SCAN+rVV10 is usually too narrow, unless the bands are inverted, so it needn't be nearer the real one than the gap without."], "caution": "Some of these results are doubtful; see the notes after them.", "structure": {"cell": {"a": 7.578, "b": 13.108, "c": 8.186, "beta": 107.91}, "sites": [["Tl", "2a", 0, 0, 0], ["Tl", "4g", 0, 0.3256, 0], ["Sb", "4h", 0, 0.1661, 0.5], ["As", "2d", 0, 0.5, 0.5], ["Te", "4i", 0.2547, 0, 0.7189], ["Te", "8j", 0.2299, 0.3407, 0.7128]], "relaxed_in": "r²SCAN+rVV10", "starting_structure": "a calculated one from the Alexandria database"}, "values": {"electron_mass_mₑ": 0.13, "electron_masses_by_direction_mₑ": {"at 19° from a": 0.11, "along b": 0.13, "at 19° from the normal to the ab plane": 0.15}, "electron_density_of_states_mass_mₑ": 0.11, "effective_density_of_conduction_states_at_300_K_per_cm3": 9.7e+17, "conduction_bottom_at": "Γ", "distance_to_the_next_conduction_band_eV": 0.46, "hole_mass_mₑ": 0.17, "hole_masses_by_direction_mₑ": {"at 2° from the normal to the ab plane": 0.19, "across that direction": 0.16}, "hole_density_of_states_mass_mₑ": 0.15, "effective_density_of_valence_states_at_300_K_per_cm3": 1.4e+18, "valence_top_at": "Γ", "distance_to_the_next_valence_band_eV": 0.57}, "ground_state": {"method": "r²SCAN+rVV10", "program": "dft", "energy_above_hull_meV_per_atom": 9, "magnetic_order": "none"}, "notes_on_the_results": {"notes": ["Spin–orbit coupling, which is left out, takes much of HSE06's gap, so the real masses may be far from these, and even several times lighter.", "Spin–orbit coupling may invert these bands, which would make these masses false."]}, "run_times": {"this_property": ["r²SCAN+rVV10 single point with band energies, 6 runs (12 atoms, 63 k-points): from 18 s (bands at 173 k-points) to 39 s (bands at 286 k-points) on 16 vCPUs, summing to 2.6 min.", "BoltzTraP2, band interpolation and Boltzmann transport (12 atoms, 4 bands, 753 irreducible k-points): 30 s on 4 vCPUs (AMD EPYC).", "Together these used 44 vCPU-minutes."]}}